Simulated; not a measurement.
{"formula": "SnC2O4", "space_group": "C2/c", "property": "lattice thermal conductivity", "of": {"temperature_K": 300}, "method": {"name": "the phonons' Boltzmann equation by relaxation times, with three-phonon and isotope scattering, and wave-like tunnelling between branches, on forces from r²SCAN+rVV10", "program": "The DFT code and phono3py 4.13, with our own scripts for the force constants", "known_error": "In our tests near 300 K, some in PBEsol, crystals that were too anharmonic for this method or had imaginary modes came out at 0.3 to 4 times the measured value."}, "notes": ["The crystal is taken as perfectly ordered, and any mixing of its elements on one kind of site, as in a solid solution, would usually lower the conductivity, and greatly if their masses differ widely.", "An element's sites are numbered in the order in which the structure lists them.", "Wavevectors q are in the reciprocal axes of the conventional cell.", "The values leave out spin–orbit coupling.", "The remaining notes are on the crystal's structure and ground state.", "The gap in r²SCAN+rVV10 is typically 20 to 30% too narrow, by our tests."], "caution": "Some of these results are doubtful; see the notes after them.", "values": {"conductivity_W_per_m_K": null}, "structure": {"cell": {"a": 10.261, "b": 5.421, "c": 8.166, "beta": 124.76}, "sites": [["Sn", "4e", 0, 0.1245, 0.25], ["C", "8f", 0.1975, 0.2979, 0.0327], ["O", "8f", 0.066, 0.1904, 0.9596], ["O", "8f", 0.2482, 0.4735, 0.152]], "relaxed_in": "r²SCAN+rVV10", "starting_structure": "a calculated one from the Materials Project"}, "ground_state": {"method": "r²SCAN+rVV10", "program": "dft", "energy_above_hull_meV_per_atom": 170, "magnetic_order": "none"}, "notes_on_the_results": {"notes": ["The conductivity isn't settled, since the fitted force constants give imaginary phonons, among them one of 5i cm⁻¹ at q = (0, 1/6, 0) (in the Brillouin zone of C2/c), moving the atoms mostly along a, with 56% of its kinetic energy on Sn, 32% on O (16% on O2 and 16% on O1) and 12% on C, which may be the fit's error or a real instability.", "With the imaginary modes simply left out, phono3py gives 1.8 W/(m K) at 300 K, as a mean over directions, with principal values from 1.1 to 2.7. That is by relaxation times and tunnelling, and without four-phonon scattering. It may be far off, and counts as no value. In our test in DFT, five real crystals with modes of up to 110i cm⁻¹ came out at 0.3 to 1.9 times their measured conductivities.", "A separate calculation of its harmonic spectrum, by frozen waves, found no imaginary mode at its own wavevectors."]}, "run_times": {"this_property": ["Drawing of randomly displaced supercells: 2 s on 4 vCPUs (AMD EPYC).", "r²SCAN+rVV10 single point, 102 runs: from 6 s (42 atoms, 2×2×2 k-mesh) to 22 s (70 atoms, 12 k-points) on 16 vCPUs, summing to 17 min.", "r²SCAN+rVV10 single point, 2 runs (42 atoms, 6 k-points): 14 to 15 s each on 4 vCPUs (AMD EPYC).", "r²SCAN DFPT permittivity and Born charges with their ground state (14 atoms, 72 k-points, further k-points of its own for the field's response): 10 s on 16 vCPUs (AMD EPYC).", "phono3py, harmonic phonons, after a fit of force constants to given forces (14 atoms, 630 q-points): 57 s on 16 vCPUs (Intel Xeon).", "phono3py, phonon Boltzmann transport by relaxation times with three-phonon scattering, after a fit of force constants to given forces (14 atoms, 630 q-points): 2.6 min on 16 vCPUs (Intel Xeon).", "Together these used 5.5 vCPU-hours."]}}